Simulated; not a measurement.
{"formula": "Mg6Ni16Ge7", "space_group": "Fm-3m", "property": "orbital make-up of the electronic states", "method": {"name": "r²SCAN, with Löwdin's projections of the states", "program": "our DFT code", "known_error": "In our tests on 61 crystals, our DFT code and VASP agreed within 0.05 eV on a centre and 1 point on a share nine times in ten, but another choice of orbitals often changes a share by 10 to 60% of itself, and typically moves a centre by 0.1 eV, or by 0.3 for an early metal's d and 0.7 for a metal's p."}, "notes": ["Our DFT code projects the states on free atoms' orbitals, made orthogonal by Löwdin's method, and our own script averages over energy, so counts and shares are approximate.", "A shell's centre is the mean energy of the middle 80% of its filled states, over all its element's atoms, and its marks are the means around their 10% and 90% points. Its count includes its share of the bonds, so a formally empty shell has one too.", "Energies are from the Fermi level, and states are counted down to −12 eV, or −17 for Ge 4s and Ge 4p. A shell may have gaps between its marks, so its centre is a mean and needn't be a level. Weight in a distant band can pull a mark far out, and the centre too.", "Densities of states are of both spins, and are converged to about 5%, except beside narrow peaks and in dips. Those at the Fermi level are averaged over about 0.1 eV, so beside a steep edge they take in its tail.", "The rest of the states lies in shells that aren't named, such as most elements' outer s, or in no orbital, as between the atoms. Most metals' empty p shells aren't projected on, so their neighbours' counts and shares take in part of that weight."], "values": {"filled_shells": {"Ni 3d": {"electrons_per_atom": 9.0, "centre_eV": -1.98, "lower_mark_eV": -3.8, "upper_mark_eV": -0.8}, "Ge 4s": {"electrons_per_atom": 1.5, "centre_eV": -9.99, "lower_mark_eV": -11.4, "upper_mark_eV": -5.4}, "Ge 4p": {"electrons_per_atom": 3.5, "centre_eV": -4.44, "lower_mark_eV": -6.5, "upper_mark_eV": -1.4}}, "states_at_the_fermi_level_per_eV_per_atom": 0.65, "mean_states_per_eV_per_atom_in_ranges_from_the_fermi_level": {"−1.5 to 0 eV": 1.33, "−0.3 to 0 eV": 0.63, "0 to 0.3 eV": 0.4, "0 to 1.5 eV": 0.36}, "shares_at_the_fermi_level_percent": {"Ni 3d": 69, "Ge 4p": 17, "Ge 4s": 2, "the rest": 12}, "states_at_the_fermi_level_per_eV_per_atom_of_its_element": {"Ni 3d": 0.81, "Ge 4s": 0.043, "Ge 4p": 0.47}}, "structure": {"cell": {"a": 11.436}, "sites": [["Mg", "24e", 0.2952, 0, 0], ["Ni", "32f", 0.1186, 0.1186, 0.1186], ["Ni", "32f", 0.3306, 0.3306, 0.3306], ["Ge", "4a", 0, 0, 0], ["Ge", "24d", 0, 0.25, 0.25]], "relaxed_in": "r²SCAN", "starting_structure": "a calculated one from the Materials Project"}, "ground_state": {"method": "r²SCAN", "program": "our DFT code", "energy_above_hull_meV_per_atom": 0, "magnetic_order": "none"}, "notes_on_the_results": {"notes": ["Within 1.5 eV of the Fermi level the density of states, per eV and atom and averaged over about 0.1 eV, is highest (2.79) at the lower end of that range. Within 1.5 eV of the Fermi level it is lowest (0.25) at +0.30 eV."]}, "run_times": {"this_property": ["Our DFT code, r²SCAN single point with density of states (29 atoms, 6×6×6 k-mesh, 10×10×10 k-mesh for the density of states): 60 s on 16 vCPUs (AMD EPYC)."]}}